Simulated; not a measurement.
{"formula": "Sb2S3", "space_group": "C2/m", "property": "Bader charges", "method": {"name": "r²SCAN+rVV10, with Bader's analysis of the density", "program": "our DFT code", "known_error": "In our tests on over 100 crystals, our DFT code's and VASP's mean charges of an element differed by 0.01 e in the median, and by about 0.3 e at most, in perchlorates, where our DFT code's match a calculation with all the electrons."}, "notes": ["Sites are numbered by element in the order of the structure's list, and are given only where an element's atoms differ by 0.05 e or more.", "A Bader charge is not an oxidation state: in a salt it's usually smaller, and in an alloy it also counts how the atoms share the space.", "Our own script averages the atoms' charges, and gives any maximum of the density on a bond between two like atoms of a non-metal or metalloid to those atoms.", "The values leave out spin–orbit coupling.", "The remaining notes are on the crystal's structure and ground state.", "The gap in r²SCAN+rVV10 is typically 20 to 30% too narrow, by our tests."], "caution": "The crystal's structure or ground state is in some doubt; see the notes after the results.", "values": {"mean_charges_e": {"Sb": 1.23, "S": -0.82}, "charges_of_unlike_sites_e": {"Sb1": 1.21, "Sb2": 1.26, "S1": -0.78, "S2": -0.91, "S3": -0.78}, "mean_basin_volumes_Å3": {"Sb": 22.0, "S": 27.8}}, "structure": {"cell": {"a": 14.374, "b": 3.793, "c": 9.482, "beta": 97.82}, "sites": [["Sb", "4i", 0.0068, 0, 0.2928], ["Sb", "4i", 0.2461, 0, 0.6832], ["S", "4i", 0.1509, 0, 0.1715], ["S", "4i", 0.3533, 0, 0.5034], ["S", "4i", 0.4301, 0, 0.1468]], "relaxed_in": "r²SCAN+rVV10", "starting_structure": "a guess, made by putting other elements into another crystal's structure, and relaxing or resizing it with learned potentials"}, "ground_state": {"method": "r²SCAN+rVV10", "program": "our DFT code", "energy_above_hull_meV_per_atom": 41, "magnetic_order": "none"}, "notes_on_the_results": {"notes": ["The remaining notes are on the crystal's structure and ground state.", "Started from a learned potential's guess instead, DFT relaxes the crystal into another form, with space group C2/m and 24.91 Å³ per atom, which is 13 meV per atom lower.", "The crystal lies 41 meV per atom above another structure of this formula, one from the Materials Project in space group Pnma."]}, "run_times": {"this_property": ["Our DFT code, r²SCAN+rVV10 single point with Bader charges (10 atoms, 144 k-points): 22 s on 4 vCPUs (AMD EPYC)."]}}